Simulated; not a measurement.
{"formula": "MgAs2O4", "space_group": "P4_2/mbc", "property": "dielectric response", "method": {"name": "r²SCAN perturbation theory, at 0 K", "program": "dft", "known_error": "In our tests against measurements, in r²SCAN, electronic permittivities of main-group and closed-shell compounds were typically 4% too high (65 crystals), and static ones under 20 were 4% off (85, mostly measured at room temperature)."}, "notes": ["The indices and the reflectance, at normal incidence, hold well below the gap and above the vibrations, and the polarisability is by Clausius and Mossotti's relation. A single permittivity is a mean over directions, and the single index and the reflectance follow from the mean electronic permittivity. The principal indices are listed lowest first, and the birefringence is their spread.", "Tensors have x along a and y in the plane of a and b, and a Born tensor is that of the atom at its site's listed position, with a row for each direction of the field. An element's sites are numbered in the structure's order.", "The listed frequencies are harmonic, at Γ and transverse, with each degenerate set given once. Stability away from Γ wasn't calculated.", "The remaining notes are on the crystal's structure and ground state.", "The gap in r²SCAN is typically 20 to 30% too narrow, by our tests."], "caution": "The crystal's structure or ground state is in some doubt; see the notes after the results.", "values": {"static_permittivity": 8.03, "electronic_permittivity": 3.6, "ionic_permittivity": 4.43, "refractive_index": 1.9, "principal_refractive_indices": [1.833, 1.833, 2.017], "birefringence": 0.184, "reflectance_below_the_gap": 0.096, "electronic_polarisability_Å3_per_formula_unit": 10.9, "static_permittivity_tensor": [[6.39, 0, 0], [0, 6.39, 0], [0, 0, 11.3]], "electronic_permittivity_tensor": [[3.36, 0, 0], [0, 3.36, 0], [0, 0, 4.07]], "born_charges_e": [{"site": "Mg", "mean": 2.22, "tensor": [[2.35, -0.1, 0], [-0.1, 2.35, 0], [0, 0, 1.95]]}, {"site": "As", "mean": 2.7, "tensor": [[2.09, -0.56, 0], [-0.46, 2.4, 0], [0, 0, 3.6]]}, {"site": "O1", "mean": -2.02, "tensor": [[-1.42, -0.09, 0.49], [-0.09, -1.42, -0.49], [1.13, -1.13, -3.23]]}, {"site": "O2", "mean": -1.78, "tensor": [[-1.29, 0.66, 0], [0.16, -2.72, 0], [0, 0, -1.34]]}], "infrared_active_frequencies_cm-1": [108, 137, 146, 175, 233, 240, 316, 329, 388, 430, 464, 483, 552, 592, 753, 792], "permittivity_that_each_adds": [0.32, 0.41, 0.01, 0.05, 0.06, 0.0, 0.25, 0.0, 0.66, 1.64, 0.13, 0.36, 0.16, 0.04, 0.3, 0.04], "other_optical_frequencies_cm-1": [55, 82, 96, 106, 146, 147, 148, 153, 164, 174, 183, 192, 209, 209, 226, 254, 261, 269, 292, 332, 337, 350, 376, 397, 401, 420, 426, 430, 466, 484, 485, 506, 519, 520, 520, 551, 558, 565, 597, 650, 779, 805, 825, 853], "highest_polar_longitudinal_frequency_cm-1": 830}, "structure": {"cell": {"a": 8.304, "c": 5.684}, "sites": [["Mg", "4d", 0, 0.5, 0.25], ["As", "8h", 0.1709, 0.187, 0], ["O", "8g", 0.1838, 0.6838, 0.25], ["O", "8h", 0.1313, 0.3907, 0]], "relaxed_in": "r²SCAN", "starting_structure": "a calculated one from the Alexandria database"}, "ground_state": {"method": "r²SCAN", "program": "dft", "energy_above_hull_meV_per_atom": 0, "magnetic_order": "none"}, "notes_on_the_results": {"notes": ["Of the 4.43 that the ions add to the mean permittivity, 1.64 comes from the vibration at 430 cm⁻¹ (kinetic energy 88% O and 12% As), 0.66 from that at 388 cm⁻¹ (76% O, 12% Mg and 12% As) and 0.41 from that at 137 cm⁻¹ (68% O, 20% As and 13% Mg). The lowest vibration that adds 0.1 or more is at 108 cm⁻¹ (71% As and 24% O), and adds 0.32. The polar vibrations' mean frequency, weighted by what each adds and taken over inverse squares, is 249 cm⁻¹.", "The lowest optical vibration's kinetic energy is 71% As and 29% O, and the highest one's 87% O and 13% As.", "The structure's symmetry forbids piezoelectricity.", "The remaining notes are on the crystal's structure and ground state.", "Learned potentials relaxed some other structures of this formula and put them higher, and DFT didn't calculate them, so one may still be lower."]}, "run_times": {"this_property": ["r²SCAN DFPT Γ-point phonons, permittivity and Born charges with their ground state (28 atoms, 24 k-points, further k-points of its own for the field's response): 54 s on 16 vCPUs (AMD EPYC)."]}}